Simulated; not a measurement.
{"material": "amorphous SiO₂/largely crystalline HfO₂ with an oxide layer of 50% Ga and 50% Zr", "family": "dipole layers between amorphous silica and largely crystalline hafnia", "design": {"dopant": "Zr", "codopant": "Ga", "share": 50}, "added_cations_1e14_per_cm2": {"Ga": 3.63, "Zr": 3.63}, "method": "Learned potentials made this structure. NEP89 quenched the two films, and PET-MAD relaxed them, and then, with every mass set to 25 u, melted the middle of the stack at 5000 K, held it at 3200 K for 4.5 ps, cooled it to 1400 K in 9 ps and then to 100 K, and relaxed it. r²SCAN at 500 eV (PAW, Γ point, dipole correction) then relaxed it for up to 12 steps, towards 0.12 eV/Å. Atoms tagged 0 stayed where the potentials put them, and those tagged 2 moved as one body. The undoped stacks' and crystalline oxides' values were calculated beforehand in the DFT code, with the same PAW files. A threshold shift is the vacuum step of a blank, which is the same stack with a layer of HfO₂, less this stack's.", "check_against_measurements": "This method missed its check: for six elements, differences between mean shifts were 0.32 V off, where 0.25 was allowed and predicting no change gives 0.44. That supports a large change's direction, and not its size. The other quantities are unchecked. No measured shift was compared for Ga. No measured shift was compared for Zr.", "limits": "There is no silicon channel, gate metal or fixed charge, and the layer was put at the interface by hand. The potentials have no explicit long-range electrostatics. PET-MAD's energies favour large dipoles more than r²SCAN's do, so it probably exaggerates differences between layers. The slab's free faces can set its gap. The melt's height is fixed by an assumed volume for each oxide, which the added thickness mostly repeats.", "note": "This is one small glass. Its step scatters from glass to glass by 0.6 to 1.2 V, depending on the layer, so only the mean of many is a prediction. A state's shares are as the DFT code divides it among the atoms, and another division would give other shares.", "zero_of_the_shifts": "The blank only adds HfO₂ to HfO₂, which should shift nothing, yet its vacuum step lies 0.26 ± 0.05 V from that of the stack with no layer, for an unknown cause. So the zero of these shifts is unsure by about that much, and those from the blank were mostly more negative than the measured ones.", "threshold_shift_of_all_cells_V": {"mean": 0.006, "standard_error": 0.062, "cells": 125, "mean_from_the_stack_with_no_layer": 0.278}, "r2SCAN": {"vacuum_step_hafnia_less_silica_eV": 0.177, "slab_gap_eV": 3.436, "highest_filled_state_shares": {"O": 0.96, "Si": 0.0, "Hf": 0.04, "Ga": 0.0, "Zr": 0.0}, "lowest_empty_state_shares": {"O": 0.33, "Si": 0.01, "Hf": 0.15, "Ga": 0.01, "Zr": 0.51}, "threshold_shift_V": -1.061, "largest_force_left_eV_per_angstrom": 0.096, "dopants": {"Ga": {"effective_coordination_number": 3.96, "oxygen_bond_angstrom": 1.865, "share_of_its_oxygens_on_Si": 0.07, "share_of_its_oxygens_on_Hf": 0.79}, "Zr": {"effective_coordination_number": 4.86, "oxygen_bond_angstrom": 2.068, "share_of_its_oxygens_on_Si": 0.17, "share_of_its_oxygens_on_Hf": 0.67}}, "Si_O_Si_bridges": 46, "oxygens_on_one_Si": 4, "O_O_bonds": 0}, "structure_from_the_learned_potentials": {"cell_angstrom": [10.5, 10.5, 29.0], "elements": "O Si O O O O Si O O O Si O O Si O O Si Si Si O O Si O O O Si Si O Si O O O Si O O Si Si O O Si O Si O Si O O O O Si Si O O Si O O Si O O Si O O O O O O O Si O O O Si O O O Hf O O O O O Hf O O Hf O O Hf O O O Hf O O O Hf O O O Hf O Hf O O O O O O O O O O O Hf O O Hf Hf Hf O O Hf O O Hf Hf Hf Hf Hf Hf Hf O O O Hf Hf Hf O O O O O O Hf O Ga O Ga Ga O Ga O O Zr O O Zr O Zr Zr O O O O O O O", "tags": "0100100010110011011101001011001101001001100010000001001000010111011011111122122211121122122121122121112221121222221121222221212221111111211112121111111111111111111111", "positions_angstrom": [[7.891, 5.193, 6.418], [8.651, 1.99, 11.322], [6.822, 0.282, 8.147], [1.609, 0.13, 8.098], [1.84, 1.797, 10.322], [0.536, 1.276, 5.976], [8.693, 3.921, 7.082], [8.406, 7.182, 8.119], [1.145, 1.662, 12.841], [0.491, 7.145, 8.011], [8.845, 4.777, 10.164], [7.784, 1.778, 9.974], [2.058, 3.404, 5.468], [9.74, 7.282, 9.058], [9.811, 6.105, 10.182], [6.929, 8.873, 10.158], [4.563, 2.6, 8.356], [2.137, 8.443, 11.199], [3.778, 4.077, 10.839], [7.372, 5.356, 10.479], [5.439, 8.671, 7.851], [10.259, 10.164, 10.267], [3.94, 5.146, 5.329], [1.858, 6.798, 5.738], [1.486, 7.635, 12.434], [4.308, 0.776, 6.028], [5.986, 6.011, 10.921], [6.369, 1.908, 15.691], [6.03, 9.64, 9.001], [7.02, 7.79, 5.945], [5.821, 9.872, 12.317], [3.692, 1.03, 12.052], [7.302, 1.797, 8.414], [9.669, 8.77, 9.72], [4.41, 7.724, 5.583], [0.564, 7.515, 6.415], [6.874, 8.734, 11.802], [9.622, 7.086, 5.787], [4.414, 2.258, 5.279], [2.358, 1.933, 11.849], [9.523, 0.506, 11.468], [1.221, 1.483, 8.9], [6.127, 2.892, 8.454], [3.434, 6.524, 6.065], [5.098, 4.775, 11.467], [3.928, 3.719, 7.402], [5.436, 10.142, 5.67], [4.317, 1.161, 7.619], [8.194, 6.815, 6.538], [3.628, 3.622, 5.813], [8.135, 2.38, 7.13], [3.523, 8.97, 11.829], [0.884, 2.815, 6.397], [3.536, 6.479, 7.675], [10.203, 0.936, 9.214], [1.424, 10.497, 6.476], [8.848, 4.271, 8.642], [2.868, 0.084, 5.74], [5.616, 8.594, 6.234], [9.288, 3.513, 11.11], [0.703, 9.109, 6.157], [5.072, 6.727, 9.791], [2.871, 3.491, 12.048], [4.839, 10.313, 9.919], [10.112, 3.799, 6.308], [4.104, 2.815, 9.879], [3.524, 6.529, 9.27], [1.507, 2.741, 7.913], [2.986, 5.158, 9.944], [8.193, 8.982, 12.646], [4.467, 10.236, 11.509], [2.525, 7.667, 9.839], [1.467, 5.403, 18.248], [3.002, 6.429, 20.084], [10.061, 0.682, 22.192], [8.314, 10.066, 21.905], [0.186, 7.105, 15.272], [6.562, 9.744, 23.716], [8.312, 7.342, 21.713], [8.309, 2.093, 21.705], [5.676, 3.238, 16.866], [5.303, 9.92, 16.747], [9.598, 4.351, 16.513], [4.81, 8.597, 23.294], [0.261, 8.775, 19.659], [10.004, 6.111, 20.146], [1.31, 8.598, 23.297], [1.31, 4.82, 21.907], [1.227, 1.411, 17.545], [4.81, 10.067, 21.902], [8.31, 3.344, 23.291], [2.67, 9.58, 17.773], [8.311, 4.818, 21.905], [2.855, 9.638, 15.141], [9.636, 5.385, 14.934], [3.062, 2.051, 23.661], [3.065, 7.302, 23.67], [5.664, 7.532, 15.495], [6.561, 5.931, 22.196], [3.017, 0.753, 19.986], [9.363, 8.433, 16.267], [10.419, 9.778, 17.275], [4.808, 4.819, 21.906], [6.557, 7.303, 23.664], [6.56, 2.052, 23.659], [8.129, 6.827, 15.69], [10.014, 0.856, 19.936], [4.807, 7.344, 21.71], [7.227, 6.392, 19.214], [4.808, 2.093, 21.705], [10.057, 2.05, 23.664], [1.31, 10.068, 21.904], [3.06, 0.682, 22.19], [1.307, 7.346, 21.715], [3.838, 4.388, 16.68], [8.304, 2.035, 19.487], [8.312, 8.596, 23.296], [3.469, 5.275, 18.52], [3.059, 9.744, 23.717], [1.307, 2.095, 21.707], [4.809, 3.344, 23.291], [10.062, 9.743, 23.72], [10.058, 7.301, 23.673], [1.226, 0.009, 19.132], [10.06, 5.934, 22.199], [1.159, 7.032, 19.607], [1.309, 3.346, 23.293], [6.562, 0.68, 22.189], [3.059, 5.934, 22.198], [1.553, 8.251, 14.319], [8.307, 1.107, 17.615], [4.085, 3.744, 19.461], [0.942, 4.43, 14.34], [2.898, 0.831, 16.521], [6.651, 6.83, 17.317], [4.764, 1.874, 19.602], [6.56, 4.492, 23.719], [6.522, 0.903, 20.088], [4.634, 6.91, 17.833], [9.851, 6.955, 17.929], [6.488, 2.922, 18.605], [10.06, 4.491, 23.721], [8.679, 7.671, 19.5], [3.058, 4.492, 23.721], [6.886, 0.349, 16.498], [9.342, 3.613, 19.133], [10.08, 4.947, 18.165], [9.979, 1.029, 16.819], [8.09, 5.092, 13.723], [0.925, 2.547, 14.418], [8.069, 1.804, 12.801], [7.821, 8.511, 17.805], [8.939, 0.123, 13.684], [9.978, 1.611, 15.074], [2.579, 2.413, 15.239], [3.01, 4.813, 14.948], [8.075, 9.926, 15.4], [4.055, 8.426, 16.448], [6.453, 5.957, 14.4], [6.316, 7.144, 12.112], [4.741, 4.951, 14.101], [10.45, 9.454, 14.405], [2.848, 6.863, 15.266], [4.261, 1.782, 17.57], [1.214, 9.733, 10.841], [6.482, 5.036, 16.328]]}, "structure_after_r2SCAN": {"cell_angstrom": [10.5, 10.5, 29.0], "elements": "O Si O O O O Si O O O Si O O Si O O Si Si Si O O Si O O O Si Si O Si O O O Si O O Si Si O O Si O Si O Si O O O O Si Si O O Si O O Si O O Si O O O O O O O Si O O O Si O O O Hf O O O O O Hf O O Hf O O Hf O O O Hf O O O Hf O O O Hf O Hf O O O O O O O O O O O Hf O O Hf Hf Hf O O Hf O O Hf Hf Hf Hf Hf Hf Hf O O O Hf Hf Hf O O O O O O Hf O Ga O Ga Ga O Ga O O Zr O O Zr O Zr Zr O O O O O O O", "tags": "0100100010110011011101001011001101001001100010000001001000010111011011111122122211121122122121122121112221121222221121222221212221111111211112121111111111111111111111", "positions_angstrom": [[7.891, 5.193, 6.418], [8.621, 2.007, 11.31], [6.822, 0.282, 8.147], [1.609, 0.13, 8.098], [1.84, 1.804, 10.311], [0.536, 1.276, 5.976], [8.693, 3.921, 7.082], [8.406, 7.182, 8.119], [1.066, 1.684, 12.8], [0.491, 7.145, 8.011], [8.831, 4.79, 10.161], [7.779, 1.789, 9.956], [2.058, 3.404, 5.468], [9.74, 7.282, 9.058], [9.808, 6.108, 10.18], [6.914, 8.86, 10.142], [4.563, 2.6, 8.356], [2.105, 8.448, 11.184], [3.762, 4.068, 10.843], [7.359, 5.386, 10.443], [5.439, 8.671, 7.851], [10.236, 10.178, 10.276], [3.94, 5.146, 5.329], [1.858, 6.798, 5.738], [1.407, 7.653, 12.395], [4.308, 0.776, 6.028], [5.964, 6.006, 10.9], [6.066, 1.918, 15.605], [6.03, 9.64, 9.001], [7.02, 7.79, 5.945], [5.791, 9.868, 12.306], [3.642, 1.013, 12.05], [7.302, 1.797, 8.414], [9.664, 8.774, 9.714], [4.41, 7.724, 5.583], [0.564, 7.515, 6.415], [6.826, 8.714, 11.784], [9.622, 7.086, 5.787], [4.414, 2.258, 5.279], [2.314, 1.935, 11.855], [9.473, 0.518, 11.458], [1.221, 1.483, 8.9], [6.127, 2.892, 8.454], [3.434, 6.524, 6.065], [5.092, 4.764, 11.451], [3.928, 3.719, 7.402], [5.436, 10.142, 5.67], [4.317, 1.161, 7.619], [8.194, 6.815, 6.538], [3.628, 3.622, 5.813], [8.135, 2.38, 7.13], [3.506, 8.953, 11.793], [0.884, 2.815, 6.397], [3.536, 6.479, 7.675], [10.2, 0.942, 9.208], [1.424, 10.497, 6.476], [8.848, 4.271, 8.642], [2.868, 0.084, 5.74], [5.616, 8.594, 6.234], [9.271, 3.525, 11.104], [0.703, 9.109, 6.157], [5.048, 6.711, 9.766], [2.843, 3.483, 12.035], [4.835, 10.32, 9.912], [10.112, 3.799, 6.308], [4.106, 2.814, 9.876], [3.498, 6.52, 9.271], [1.507, 2.741, 7.913], [2.966, 5.147, 9.944], [8.154, 8.942, 12.601], [4.436, 10.235, 11.499], [2.496, 7.662, 9.827], [1.161, 5.493, 18.163], [2.685, 6.524, 19.986], [9.742, 0.832, 22.095], [7.995, 10.216, 21.808], [-0.1, 7.156, 15.171], [6.243, 9.894, 23.62], [7.993, 7.492, 21.616], [7.99, 2.243, 21.609], [5.355, 3.25, 16.767], [5.037, 9.955, 16.734], [9.371, 4.422, 16.422], [4.492, 8.747, 23.197], [-0.104, 8.873, 19.6], [9.699, 6.227, 20.046], [0.991, 8.748, 23.201], [0.991, 4.97, 21.811], [0.922, 1.475, 17.502], [4.491, 10.217, 21.806], [7.991, 3.494, 23.195], [2.351, 9.606, 17.744], [7.992, 4.968, 21.809], [2.598, 9.669, 15.111], [9.371, 5.434, 14.836], [2.743, 2.201, 23.564], [2.746, 7.452, 23.573], [5.382, 7.559, 15.446], [6.242, 6.081, 22.1], [2.697, 0.861, 19.899], [9.089, 8.453, 16.225], [10.116, 9.838, 17.2], [4.489, 4.969, 21.81], [6.238, 7.453, 23.568], [6.241, 2.202, 23.563], [7.853, 6.841, 15.627], [9.692, 0.981, 19.839], [4.488, 7.494, 21.613], [6.938, 6.457, 19.158], [4.489, 2.243, 21.609], [9.738, 2.2, 23.568], [0.991, 10.218, 21.808], [2.741, 0.832, 22.094], [0.988, 7.496, 21.618], [3.536, 4.44, 16.617], [7.977, 2.144, 19.406], [7.993, 8.746, 23.199], [3.153, 5.342, 18.449], [2.74, 9.894, 23.621], [0.988, 2.245, 21.611], [4.49, 3.494, 23.195], [9.743, 9.893, 23.624], [9.739, 7.451, 23.577], [0.892, 0.101, 19.111], [9.741, 6.084, 22.103], [0.856, 7.156, 19.508], [0.99, 3.496, 23.197], [6.243, 0.83, 22.093], [2.74, 6.084, 22.102], [1.321, 8.288, 14.281], [8.016, 1.174, 17.535], [3.776, 3.822, 19.374], [0.671, 4.458, 14.224], [2.581, 0.858, 16.489], [6.369, 6.856, 17.271], [4.444, 1.954, 19.526], [6.241, 4.642, 23.622], [6.211, 1.012, 19.994], [4.358, 6.95, 17.782], [9.56, 7.049, 17.837], [6.178, 3.001, 18.495], [9.741, 4.641, 23.625], [8.366, 7.772, 19.446], [2.74, 4.642, 23.624], [6.611, 0.382, 16.444], [8.993, 3.728, 19.024], [9.789, 5.041, 18.09], [9.694, 1.096, 16.766], [7.812, 5.123, 13.647], [0.686, 2.583, 14.346], [7.954, 1.835, 12.743], [7.519, 8.56, 17.724], [8.731, 0.141, 13.674], [9.748, 1.639, 15.0], [2.303, 2.452, 15.22], [2.717, 4.884, 14.901], [7.806, 9.956, 15.334], [3.789, 8.477, 16.437], [6.179, 5.97, 14.378], [6.229, 7.152, 12.08], [4.426, 5.036, 14.024], [10.26, 9.527, 14.342], [2.55, 6.915, 15.27], [3.951, 1.821, 17.494], [1.201, 9.754, 10.827], [6.181, 5.061, 16.278]]}, "run_times": ["melt and quench of 2 cells with the learned potential PET-MAD, 64 runs (166 atoms): 2,154 to 4,766 s each on 4 vCPUs (AMD EPYC, Intel Xeon).", "r²SCAN relaxation, 128 runs (166 atoms): 99 to 749 s each on 16 vCPUs (AMD EPYC, Intel Xeon).", "HSE06 single point, 4 runs (166 atoms): 464 to 892 s each on 16 vCPUs (AMD EPYC, Intel Xeon)."]}